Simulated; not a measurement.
{"property": "binding of a point defect to a dislocation", "host": "SiC", "host_structure": "zinc-blende", "dislocation": "90° Shockley partial", "burgers_vector": "1/6⟨112⟩, 1.78 Å long", "line": "⟨110⟩", "glide_plane": "{111}", "core": "C core", "form": "glide set, with the double-period reconstruction", "defect": "Ta in place of Si", "series": ["Substitutes for Si, and its vacancy, at the 90° Shockley partial (C core; double period) in 3C-SiC, by defect", "Ta in place of Si at the dislocations of 3C-SiC, by dislocation"], "definition": "The defect's energy in the perfect crystal less that at its best place found at the core, each over the same cell without it, so that a positive value means attraction. The defect is defined by the atoms added and removed, and may take any shape. The main value has the Fermi level at the middle of each method's own gap, and on each side the charge that HSE06 makes stable there, among those found. The cores' own bands keep their filling.", "cell": "A periodic cell of 576 atoms, 12.3 Å long along the line, has two straight dislocations of opposite sign, joined by a ribbon of intrinsic stacking fault. Each lies 15 Å from the nearest other, and the cell was strained to cancel its mean stress, except along the line. The two cores are chemically unlike. One dislocation takes the defect.", "method": "Plane-wave PAW DFT in our DFT code, at 0 K, with no vibrations or spin–orbit coupling. Every run has a cutoff of 330 eV (the middle of its fade, and below the program's default for many elements) and Gaussian smearing of 0.01 eV. r²SCAN relaxed the structures, at its own lattice. The values in HSE06 and a dielectric-dependent r²SCAN hybrid (15.3% exact exchange, which is 1/ε∞ in r²SCAN) are single points on those. Each supercell's energy follows our DFT code's search for lower electronic states, magnetic ones included. The reference is a perfect supercell of 576 atoms with the same length along the line. Forces are under 0.02 eV/Å, at the k-point (¼, ¼, ¼). Charged cells have Kumagai and Oba's correction, with r²SCAN's static permittivity (a mean of 9.8), and the two cells are aligned by the potential at the atoms farthest from the cores. A charge counts only where our own test finds its carriers bound to the defect, and not spread through the cell or along a core. A carrier that only a hybrid's own relaxation would trap is missed.", "search": "At the core the learned potential PET-MAD made 65 relaxations, from unlike sites and from random leaps. At each charge of the main search another learned potential relaxed 45 starts. DFT relaxed 17 structures: the lowest of those and some sites picked for their strain or bonding, and at other charges its own lowest. The perfect crystal was searched likewise, with 3 in DFT.", "known_errors": "This kind of calculation missed its small check against measurements. In Si, r²SCAN binds neutral O 44% and neutral B 90% more strongly than measured, and neutral Au 53% more weakly, though measurements average over sites. A weaker check of sites, mostly against images of nitride alloys, passed with 9 of 10: in eight cases in GaN, AlN and diamond (four from one experiment) r²SCAN puts the solute on the observed side of the core, as its size alone would, and in GaN it picks the dislocation that gathers more Al, but not the one that gathers more Mg. Binding energies in other hosts, and the charge levels, are unchecked. In 15 repeats, a cell with 1.8 times the atoms changed r²SCAN's binding by 0.025 eV (3%) on average, and by up to 0.08 eV (20%) for a charged dopant in GaAs. In 5, a longer line changed it by 0.016 eV (1%) on average. In 29 random cases, two searches from different seeds, one twice as wide and neither with exchanges of atoms, gave main values within 0.05 eV in 25. For a vacancy and an interstitial in SiC they differed by 0.6 and 0.7 eV (19 and 66%). In 6 cases the energy at some charge differed by over 0.1 eV, so the other charges and the levels are less sure. On 67 bindings in 14 semiconductors, r²SCAN in VASP differed by 0.024 eV (2%) on average, and at most by 0.18 eV (43%), for Cu in InP. That leaves out five in which VASP ended in another spin state, and those in which it gave no value. In 58 tests of r²SCAN, PBEsol and RPBE on small cells, these settings gave forces within 0.5% of those at 600 eV with the default cores.", "charge": {"at_the_core": 1, "in_the_perfect_crystal": 1}, "binding_energy_eV": {"r²SCAN": 0.94, "HSE06": 0.96, "dielectric-dependent r²SCAN hybrid": 0.98}, "agreement": "All find attraction. They span 0.04 eV, or 4% of their mean size.", "by_charge": {"+1": {"r²SCAN at the core": "4 C at 2.01–2.10 Å, 0.0 μB", "r²SCAN in the perfect crystal": "4 C at 2.02 Å, 0.0 μB", "binding_eV": {"r²SCAN": 0.94, "HSE06": 0.96}}, "0": {"r²SCAN at the core": "5 C at 1.94–2.38 Å, 1.0 μB", "r²SCAN in the perfect crystal": "leaves electrons in a band"}, "−1": {"r²SCAN at the core": "3 C at 1.88–2.32 Å, 0.0 μB", "r²SCAN in the perfect crystal": "leaves electrons in a band"}}, "charge_levels": {"about": "Transitions between the charges that count, in eV above the perfect crystal's valence edge, so with no shallow, hydrogen-like ones. HSE06 has only the charges that r²SCAN makes stable, or nearly so, in or near its gap, at the core or in the crystal. The core's are given only within the window in which the clean core stays neutral, as judged by the clean array's bands and by opening a bond to trap two carriers.", "r²SCAN": {"crystal's_gap": 1.72, "in_the_perfect_crystal": "none found", "window": [0.52, 1.72], "at_the_core": {"+1/0": 0.91, "0/−1": 1.3}, "binding_eV_with_the_Fermi_level_at_the_window's_ends": [0.94, 2.16]}, "HSE06": {"crystal's_gap": 2.23, "in_the_perfect_crystal": "none found", "window": [0.55, 2.23], "at_the_core": {"+1/0": 1.49, "0/−1": 1.65}, "binding_eV_with_the_Fermi_level_at_the_window's_ends": [0.96, 2.28]}}, "structures_in_r²SCAN": {"about": "Of the main states. Atoms are given in Å from the guest, with z along the line, and at the core y normal to {111}. The crystal's nearest neighbours are 1.89 Å apart. A Löwdin charge depends on its basis, and suits only a comparison of the two places.", "clean_core": {"period_ang": 6.16, "in_6.16_ang_of_line": {"rings_of_3_4_5_or_7_atoms": {"5": 4, "7": 8}, "atoms_without_their_four_usual_neighbours": {"C bonded to 1 C and 3 Si": 4}}, "shortest_and_longest_bonds_ang": {"Si–C": [1.82, 2.01], "C–C": [1.68, 1.69]}, "least_and_greatest_bond_angle_deg": [92, 136]}, "at_the_core": {"ang_from_the_core's_middle": 3.6, "side": "away from the extra half-plane (stretched)", "clean_site's_Voronoi_volume_percent_over_the_crystal's": 6.6, "clean_site's_neighbours": {"C": 4}, "electron's_potential_energy_at_the_clean_site_over_the_far_atoms'_eV": -0.34, "nearest_atoms": "4 C at 2.01–2.10 Å", "ang_off_its_site": 0.08, "host_atoms_that_moved_over_0.3_bonds": 0, "Lowdin_charge_e": 1.31, "moment_added_to_the_cell_muB": 0.0, "charge_correction_eV": 0.11, "atoms": ["Ta 0.00 0.00 0.00", "C 1.08 -0.52 1.61", "C 1.13 -0.55 -1.62", "C 0.03 2.07 0.03", "C -2.00 -0.63 0.15", "Si 1.20 -2.44 1.46", "Si 0.11 0.15 -3.08", "Si -2.74 0.08 -1.47", "Si 0.10 0.15 3.16", "C 0.36 -3.13 -0.21", "Si -0.89 2.68 -1.53", "Si -2.76 0.08 1.69", "Si 1.37 -2.44 -1.63", "Si -0.89 2.68 1.59", "Si 2.86 0.16 1.55", "Si 1.85 2.69 0.01", "Si 2.88 0.17 -1.55"]}, "in_the_perfect_crystal": {"nearest_atoms": "4 C at 2.02 Å", "ang_off_its_site": 0.0, "host_atoms_that_moved_over_0.3_bonds": 0, "Lowdin_charge_e": 1.25, "moment_added_to_the_cell_muB": 0.0, "charge_correction_eV": 0.11, "atoms": ["Ta 0.00 0.00 0.00", "C 0.95 -0.67 -1.64", "C 0.95 -0.67 1.64", "C 0.00 2.02 0.00", "C -1.90 -0.67 0.00", "Si -0.01 0.01 -3.13", "Si -0.01 0.01 3.13", "Si -2.71 0.01 -1.57", "Si -0.91 2.55 -1.57", "Si -2.71 0.01 1.57", "Si -0.91 2.55 1.57", "Si -1.80 -2.56 0.00", "Si 1.82 2.55 0.00", "Si 0.90 -2.57 -1.56", "Si 0.90 -2.57 1.56", "Si 2.72 0.00 1.56", "Si 2.72 0.00 -1.56"]}}, "run_times": ["r²SCAN relaxation of the host alone in the dipole's cell, with a search for lower electronic states, in our DFT code (576 atoms): 19 s on one H100.", "a search of a defect's sites and shapes, with the learned potential PET-MAD, 2 runs (576 atoms): 248 to 332 s each on 16 vCPUs (AMD EPYC, Intel Xeon).", "r²SCAN relaxation of the defect in the dipole's cell, with a search for lower electronic states, in our DFT code, 17 runs (576 atoms): 24 to 65 s each on one H100.", "relaxations with a learned potential, and not DFT, 6 runs (576 atoms): 5 to 9 s each on one shared H100.", "r²SCAN relaxation of the host after the guest has left, in the dipole's cell, with a search for lower electronic states, in our DFT code, 2 runs (576 atoms): 21 to 30 s each on one H100.", "HSE06 single point of the defect in the dipole's cell, with a search for lower electronic states, in our DFT code, 3 runs (576 atoms): 34 to 52 s each on one H100.", "HSE06 single point of the host alone in the dipole's cell, with a search for lower electronic states, in our DFT code (576 atoms): 29 s on one H100.", "r²SCAN relaxation of carriers that the clean core traps, in the dipole's cell, with a search for lower electronic states, in our DFT code, 2 runs (576 atoms): 24 to 63 s each on one H100.", "dielectric-dependent r²SCAN hybrid single point of the defect in the dipole's cell, with a search for lower electronic states, in our DFT code (576 atoms): 44 s on one H100.", "dielectric-dependent r²SCAN hybrid single point of the host alone in the dipole's cell, with a search for lower electronic states, in our DFT code (576 atoms): 43 s on one H100.", "r²SCAN relaxation of the host alone in the perfect supercell, with a search for lower electronic states, in our DFT code (576 atoms): 245 s on 16 vCPUs (AMD EPYC).", "r²SCAN relaxation of the defect in the perfect supercell, with a search for lower electronic states, in our DFT code, 3 runs (576 atoms): 22 to 30 s each on one H100.", "HSE06 single point of the defect in the perfect supercell, with a search for lower electronic states, in our DFT code (576 atoms): 34 s on one H100.", "HSE06 single point of the host alone in the perfect supercell, with a search for lower electronic states, in our DFT code (576 atoms): 29 s on one H200.", "dielectric-dependent r²SCAN hybrid single point of the defect in the perfect supercell, with a search for lower electronic states, in our DFT code (576 atoms): 43 s on one H100.", "dielectric-dependent r²SCAN hybrid single point of the host alone in the perfect supercell, with a search for lower electronic states, in our DFT code (576 atoms): 36 s on one H200."]}